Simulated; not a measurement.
{"formula": "K2MgTe2", "space_group": "Ibam", "property": "refractive index and optical absorption", "method": {"name": "r²SCAN+rVV10 by independent particles, moved to HSE06's gap, without excitons, local fields, phonons or spin–orbit coupling", "program": "dft", "known_error": "In our tests on 54 crystals with direct gaps over 1.2 eV, it missed the refractive index measured below the gap by 3% on average, while Abbe numbers were about a quarter too high, and absorption near the edge was often only half the measured."}, "notes": ["The onsets share the error of HSE06's gap. In our tests on 150 semiconductors to which it gave 1 to 4 eV, HSE06 missed the measured gap by 0.3 eV on average, and was up to about 1 eV too narrow in ionic ones.", "The remaining notes are on the crystal's structure and ground state.", "The gap in r²SCAN+rVV10 is typically 20 to 30% too narrow, by our tests."], "caution": "Some of these results are doubtful; see the notes after them.", "values": {"refractive_index_at_long_wavelengths": 2.08, "electronic_permittivity": 4.32, "refractive_index_at_589_nm": 2.2, "refractive_index_at_589_nm_by_polarisation": {"along a": 2.19, "along b": 2.18, "along c": 2.23}, "birefringence_at_long_wavelengths": 0.038, "birefringence_at_589_nm": 0.048, "abbe_number": 12, "onset_of_direct_absorption_at_1_per_μm_eV": 3.44, "onset_above_band_gap_eV": 0.18, "onset_of_direct_absorption_at_10_per_μm_eV": 4.09, "direct_absorption_at_589_nm_per_μm": 0, "efficiency_of_an_ideal_solar_cell_0.5_μm_thick_by_direct_absorption_percent": 1.4}, "structure": {"cell": {"a": 7.507, "b": 14.108, "c": 6.974}, "sites": [["K", "8j", 0.1703, 0.3563, 0], ["Mg", "4a", 0, 0, 0.25], ["Te", "8j", 0.2052, 0.1099, 0]], "relaxed_in": "r²SCAN+rVV10", "starting_structure": "a calculated one, made by putting other elements into a structure from the Materials Project or the Crystallography Open Database and relaxing it with the learned potential PET-OMat"}, "ground_state": {"method": "r²SCAN+rVV10", "program": "dft", "energy_above_hull_meV_per_atom": 0, "magnetic_order": "none"}, "notes_on_the_results": {"notes": ["Every transition is moved up by 0.27 eV, which makes the least direct gap 3.41 eV, as in HSE06. The band gap in HSE06 is 3.26 eV, and without phonons nothing is absorbed between the two.", "The transition across r²SCAN+rVV10's least direct gap, at Γ, is allowed: its Kane energy 2|p|²/m is 6.16 eV, as a mean over polarisations (0.00 along a, 8.7 along b and 9.8 along c). That is summed over the 2 transitions within about 0.03 eV of the lowest. Another strong transition lies only 0.05 eV higher, and isn't counted.", "The polarisations' onsets lie close together: their spread, from where one reaches 1 per μm to where all do, is 0.05 eV.", "Up to 10 eV, the mean ε₂, smoothed by 0.1 eV, has a peak of 11 at 5.3 eV.", "Spin–orbit coupling, which is left out, narrows the least direct gap by 0.25 eV, and may move the onsets by as much."]}, "run_times": {"this_property": ["HSE06 single point with band energies (10 atoms, 32 k-points, bands at 7 k-points): 30 s on 16 vCPUs (AMD EPYC).", "r²SCAN+rVV10 single point with independent-particle optics (10 atoms, 48 k-points, 123 bands, k·p interpolation between the k-points): 1.7 min on 4 vCPUs (Intel Xeon).", "r²SCAN+rVV10 single point with independent-particle optics (10 atoms, 48 k-points, 1 k-point for the optics, 26 empty bands): 57 s on 4 vCPUs (Intel Xeon).", "Together these used 19 vCPU-minutes."]}}